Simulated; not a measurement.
{"formula": "BaLa2Ru", "space_group": "R3m", "property": "Bader charges", "method": {"name": "r²SCAN, with Bader's analysis of the density", "program": "our DFT code", "known_error": "In our tests on over 100 crystals, our DFT code's and VASP's mean charges of an element differed by 0.01 e in the median, and by about 0.3 e at most, in perchlorates, where our DFT code's match a calculation with all the electrons."}, "notes": ["A Bader charge is not an oxidation state: in a salt it's usually smaller, and in an alloy it also counts how the atoms share the space.", "Our own script averages the atoms' charges, and gives any maximum of the density on a bond between two like atoms of a non-metal or metalloid to those atoms.", "Electrons between the atoms, as in an electride, count as an atom's unless the density has a maximum there.", "The remaining notes are on the crystal's structure and ground state.", "r²SCAN can give a metal moments that are too large, or that the real one lacks, and can choose the wrong order."], "structure": {"cell": {"a": 4.278, "c": 29.659}, "sites": [["Ba", "3a", 0, 0, 0], ["La", "3a", 0, 0, 0.2174], ["La", "3a", 0, 0, 0.4543], ["Ru", "3a", 0, 0, 0.8356]], "relaxed_in": "r²SCAN", "starting_structure": "a calculated one from the Alexandria database"}, "values": {"mean_charges_e": {"Ba": 0.19, "La": 0.86, "Ru": -1.91}, "mean_basin_volumes_Å3": {"Ba": 52.9, "La": 34.4, "Ru": 34.9}}, "ground_state": {"method": "r²SCAN", "program": "our DFT code", "energy_above_hull_meV_per_atom": null, "magnetic_order": "ferromagnetic"}, "run_times": {"this_property": ["Our DFT code, r²SCAN single point with Bader charges (4 atoms, 1,728 k-points, spin-polarised): 76 s on 16 vCPUs (Intel Xeon)."]}}